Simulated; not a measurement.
{"series": "S atoms through sheets with a six-atom hole (one ring) whose 6 rim atoms each carry one H", "what_changes": "the sheet", "about": "These values are gathered from the members' own records, and the series may have further members that aren't given here. A pair of members is compared in the methods that have both. The methods disagree on it if two put it in opposite orders, each by more than any stated margin, and it's otherwise too close to tell if one is within that margin. Signs are counted likewise. A percentage is null where the mean size is within the margin. Agreement between methods doesn't show that they're right.", "quantities": [{"quantity": "the barrier for one neutral atom to pass through, from where it lands on the upper face (0 where it falls into the opening; a low one can hide a deep trap, as it leaves out the energy to get away), in eV", "methods_and_checks": ["Plane-wave PAW DFT in VASP 6.6.1, on a neutral, free-standing sheet. r²SCAN+rVV10 (in TaS₂ and NbS₂, rev-vdW-DF2) relaxed the minima and paths, which the learned potential PET-MAD-S 1.6 proposed, and the other functionals are single points at its structures. Energies are static, with no zero-point terms. This kind missed its only measured barrier: r²SCAN+rVV10 gives 4.2 eV for H through flat graphene, four times the 1.0 eV that one lab infers for it (Sun et al., arXiv:1912.09220), perhaps of another process. H's binding to graphene is within 3% of a value inferred from its lifetime on graphite, and Si's bond in graphene's vacancy within 4% of its imaged length. Six of seven observed sites or moments are right. The exception is H on h-BN, which is seen on B in a thin film, and here rests unbonded. Nothing is checked for the chalcogenides, or for a barrier at a defect. The search can miss a lower path or minimum. Two random cases that were searched again, harder and from another seed, gave the same within 1 meV, which is too few to say how often. The cell's size is still untested for atoms. The other functionals are at the main one's lattice constant, so part of their spread is strain. In graphene and h-BN, RPBE gains about 0.8 eV for each Å by which the sheet's bonds lengthen in all, which can be most of a low barrier, and rev-vdW-DF2 a third of that. "], "members": [{"member": "graphene", "note": "A trap lies on the path, out of which the atom has to climb about 1.9 eV in r²SCAN+rVV10, more than the barrier from above.", "r²SCAN+rVV10": 1.21, "HSE06+D3(BJ)": 1.39, "rev-vdW-DF2": 1.13, "RPBE+D3(0)": 1.1}, {"member": "monolayer h-BN", "note": "In r²SCAN+rVV10 the top lies 1.0 eV over the free atom, so a landed atom leaves the sheet more easily than it passes, unless leaving has as high a barrier, which wasn't calculated.", "r²SCAN+rVV10": 2.06, "HSE06+D3(BJ)": 2.19, "rev-vdW-DF2": 1.92, "RPBE+D3(0)": 1.78}], "agreement": {"margin": 0.1, "all methods": {"on_each_member's_sign": {"agree": 2, "disagree": 0}, "on_each_pair's_order": {"agree": 1, "disagree": 0}}, "HSE06+D3(BJ) against r²SCAN+rVV10": {"on_each_member's_sign": {"agree": 2, "disagree": 0}, "on_each_pair's_order": {"agree": 1, "disagree": 0}, "mean_difference": 0.155, "mean_absolute_difference_as_percent_of_the_mean_size": 9.5, "mean_absolute_difference_in_changes_between_members_as_percent_of_their_mean_size": 5.9}, "rev-vdW-DF2 against r²SCAN+rVV10": {"on_each_member's_sign": {"agree": 2, "disagree": 0}, "on_each_pair's_order": {"agree": 1, "disagree": 0}, "mean_difference": -0.11, "mean_absolute_difference_as_percent_of_the_mean_size": 6.7, "mean_absolute_difference_in_changes_between_members_as_percent_of_their_mean_size": 7.1}, "RPBE+D3(0) against r²SCAN+rVV10": {"on_each_member's_sign": {"agree": 2, "disagree": 0}, "on_each_pair's_order": {"agree": 1, "disagree": 0}, "mean_difference": -0.195, "mean_absolute_difference_as_percent_of_the_mean_size": 11.9, "mean_absolute_difference_in_changes_between_members_as_percent_of_their_mean_size": 20.0}}}, {"quantity": "the atom's binding energy in the deepest minimum that was found at the opening with the sheet's atoms in their places, from the free atom (positive where it binds), in eV", "methods_and_checks": ["Plane-wave PAW DFT in VASP 6.6.1, on a neutral, free-standing sheet. r²SCAN+rVV10 (in TaS₂ and NbS₂, rev-vdW-DF2) relaxed the minima and paths, which the learned potential PET-MAD-S 1.6 proposed, and the other functionals are single points at its structures. Energies are static, with no zero-point terms. This kind missed its only measured barrier: r²SCAN+rVV10 gives 4.2 eV for H through flat graphene, four times the 1.0 eV that one lab infers for it (Sun et al., arXiv:1912.09220), perhaps of another process. H's binding to graphene is within 3% of a value inferred from its lifetime on graphite, and Si's bond in graphene's vacancy within 4% of its imaged length. Six of seven observed sites or moments are right. The exception is H on h-BN, which is seen on B in a thin film, and here rests unbonded. Nothing is checked for the chalcogenides, or for a barrier at a defect. The search can miss a lower path or minimum. Two random cases that were searched again, harder and from another seed, gave the same within 1 meV, which is too few to say how often. The cell's size is still untested for atoms. The other functionals are at the main one's lattice constant, so part of their spread is strain. In graphene and h-BN, RPBE gains about 0.8 eV for each Å by which the sheet's bonds lengthen in all, which can be most of a low barrier, and rev-vdW-DF2 a third of that. "], "members": [{"member": "graphene", "note": "In r²SCAN+rVV10 a minimum with an atom of the sheet out of its place lies 0.68 eV deeper.", "r²SCAN+rVV10": 1.47, "HSE06+D3(BJ)": 1.47, "rev-vdW-DF2": 1.69, "RPBE+D3(0)": 1.51}, {"member": "monolayer h-BN", "note": "In r²SCAN+rVV10 a minimum with an atom of the sheet out of its place lies 2.33 eV deeper.", "r²SCAN+rVV10": 1.09, "HSE06+D3(BJ)": 1.12, "rev-vdW-DF2": 1.33, "RPBE+D3(0)": 1.16}], "agreement": {"margin": 0.1, "all methods": {"on_each_member's_sign": {"agree": 2, "disagree": 0}, "on_each_pair's_order": {"agree": 1, "disagree": 0}}, "HSE06+D3(BJ) against r²SCAN+rVV10": {"on_each_member's_sign": {"agree": 2, "disagree": 0}, "on_each_pair's_order": {"agree": 1, "disagree": 0}, "mean_difference": 0.015, "mean_absolute_difference_as_percent_of_the_mean_size": 1.2, "mean_absolute_difference_in_changes_between_members_as_percent_of_their_mean_size": 7.9}, "rev-vdW-DF2 against r²SCAN+rVV10": {"on_each_member's_sign": {"agree": 2, "disagree": 0}, "on_each_pair's_order": {"agree": 1, "disagree": 0}, "mean_difference": 0.23, "mean_absolute_difference_as_percent_of_the_mean_size": 18.0, "mean_absolute_difference_in_changes_between_members_as_percent_of_their_mean_size": 5.3}, "RPBE+D3(0) against r²SCAN+rVV10": {"on_each_member's_sign": {"agree": 2, "disagree": 0}, "on_each_pair's_order": {"agree": 1, "disagree": 0}, "mean_difference": 0.055, "mean_absolute_difference_as_percent_of_the_mean_size": 4.3, "mean_absolute_difference_in_changes_between_members_as_percent_of_their_mean_size": 7.9}}}]}